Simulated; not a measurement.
{"formula": "TaPd3", "space_group": "I4/mmm", "property": "relaxed structure and ground state", "method": {"name": "r²SCAN-L", "program": "VASP 6.6.1", "in_general": "The crystal is relaxed with density functional theory in VASP, a plane-wave PAW code, using r²SCAN-L, a meta-GGA functional that takes the density's Laplacian in place of the orbitals' kinetic energy, with spin. DFT starts from a learned potential's guess (PET-MAD or PET-OMat) where that lies near the starting structure, and from the starting structure too where the guess goes far. A few collinear magnetic orders are tried wherever a moment survives, and the relaxation keeps the starting symmetry unless such an order lowers it. All this is at 0 K, for perfectly ordered crystals, without zero-point energy, spin–orbit coupling, a Hubbard U or long-range dispersion forces. VASP gives the energies, forces and stresses, and our own optimiser moves the atoms and the cell, with the stress corrected for the finite cutoff. With moments it converges badly in VASP at these settings. In our tests on 16 small magnets a tenth of its runs failed, and only four crystals had a result after four or more hours on 16 CPUs. Four elements that it doesn't take here converged in it to energies that seem too low by over 0.1 eV per atom, and a compound could do the same.", "caveats": ["In our tests this functional took one or more elements, which it isn't run on, to energies that seem too low by over 0.1 eV per atom. A compound could do the same."]}, "values": {"volume_Å3_per_atom": 15.49, "density_g_per_cm3": 13.4, "formation_energy_eV_per_atom": -0.434, "band_gap_eV": 0.0, "magnetic_order": "none"}, "structure": {"cell": {"a": 3.923, "c": 8.055}, "sites": [["Ta", "2a", 0, 0, 0], ["Pd", "2b", 0, 0, 0.5], ["Pd", "4d", 0, 0.5, 0.25]], "relaxed_in": "r²SCAN-L", "starting_structure": "a measured one from the Crystallography Open Database", "before_relaxation": {"space_group": "I4/mmm", "cell": {"a": 3.88, "c": 7.978}, "sites": [["Ta", "2a", 0, 0, 0], ["Pd", "2b", 0, 0, 0.5], ["Pd", "4d", 0, 0.5, 0.25]]}}, "measured": ["Measured at an unlisted temperature: a = 3.880 Å and c = 7.978 Å (Transactions of the Metallurgical Society of AIME 227, 1028, 1963; COD 1523443). The relaxed volume is 3.2% larger."], "notes_on_the_results": {"notes": ["Relaxed TaPd₃: space group I4/mmm, 4 atoms in the primitive cell, 15.49 Å³ per atom, 13.40 g/cm³", "Neighbours: Ta has 12 Pd (4 at 2.77 and 8 at 2.81 Å) [cuboctahedron]. Pd1 has 4 Ta at 2.77 Å and 8 Pd at 2.81 Å [cuboctahedron]. Pd2 has 8 Pd (4 at 2.77 and 4 at 2.81 Å) and 4 Ta at 2.81 Å [cuboctahedron]. The shortest Ta–Ta distance is 3.92 Å.", "Formation energy: −0.434 eV per atom, from bcc Ta (space group Im-3m) and fcc Pd (space group Fm-3m, ferromagnetic in r²SCAN-L, unlike the real metal).", "Magnetism: no moments. No lower state came from starting with parallel spins.", "Band gap (r²SCAN-L): none, so it is a metal. The density of states at the Fermi level, averaged over about 0.1 eV, is 0.36 per eV per atom."]}, "run_times": {"this_calculation": ["VASP, r²SCAN-L single point, 3 runs (4 atoms, light settings): from 2.2 min (400 k-points) to 3.2 min (400 k-points, spin-polarised) on 4 vCPUs (AMD EPYC), summing to 7.7 min.", "The learned potential PET-OMat, finite-difference Hessian to precondition DFT's relaxation, 2 runs (4 atoms): 12 to 13 s each on 4 vCPUs.", "VASP, r²SCAN-L relaxation, 2 runs (4 atoms, 3 steps): 5.3 min (400 k-points) and 15 min (2,025 k-points) on 16 vCPUs (AMD EPYC).", "VASP, r²SCAN-L single point with band energies (4 atoms, 800 k-points, bands at 199 k-points): 3.6 min on 16 vCPUs (AMD EPYC).", "Together these used 6.8 vCPU-hours."]}}